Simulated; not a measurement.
{"formula": "Cs2Mn(AsO4)(CO3)", "space_group": "P2_1/m", "property": "effective masses", "method": {"name": "r²SCAN+U without spin–orbit coupling or phonons, as the bare bands' conductivity masses, averaged over each edge's carriers at 300 K", "program": "The DFT code and BoltzTraP2 26.3.1"}, "notes": ["A carrier's mass is the harmonic mean over directions.", "The distance to the next band is the least at one k-point, among the states within 0.1 eV of the edge.", "The moments are held in their order, which a real crystal may have lost at 300 K. Another order, even of nearly the same energy, can halve or double a heavy mass.", "Values are capped at 50 mₑ. A heavier mass is only rough, and the interpolation's noise can make it far too light.", "These masses can depend strongly on the U, and with the same U two codes differed by a quarter in one of our tests. Real carriers in such a crystal may hop as small polarons, which are left out.", "The remaining notes are on the crystal's structure and ground state.", "In our tests on oxides, the gap in r²SCAN with a U missed measured ones by 0.5 eV on average, and was about as often too wide as too narrow.", "r²SCAN+U can choose the wrong magnetic order, or give one to a crystal that really has none."], "caution": "Some of these results are doubtful; see the notes after them.", "values": {"electron_mass_mₑ": 22, "electron_masses_by_direction_mₑ": {"along a": 7.4, "normal to the ab plane": "over 50", "along b": "over 50"}, "electron_density_of_states_mass_mₑ": 12, "effective_density_of_conduction_states_at_300_K_per_cm3": 1.1e+21, "distance_to_the_next_conduction_band_of_its_spin_eV": 0.0, "hole_mass_mₑ": 11, "hole_masses_by_direction_mₑ": {"along b": 3.8, "along a": "over 50", "normal to the ab plane": "over 50"}, "hole_density_of_states_mass_mₑ": 14, "effective_density_of_valence_states_at_300_K_per_cm3": 1.3e+21, "distance_to_the_next_valence_band_of_its_spin_eV": 0.0}, "structure": {"cell": {"a": 5.572, "b": 8.098, "c": 10.15, "beta": 93.2}, "sites": [["Cs", "4f", 0.2642, 0.0307, 0.2851], ["Mn", "2e", 0.2031, 0.25, 0.881], ["C", "2e", 0.2821, 0.25, 0.6521], ["As", "2e", 0.7203, 0.25, 0.0767], ["O", "2e", 0.0657, 0.25, 0.6954], ["O", "2e", 0.3336, 0.25, 0.5358], ["O", "2e", 0.4129, 0.25, 0.0323], ["O", "2e", 0.4437, 0.25, 0.7521], ["O", "2e", 0.884, 0.25, 0.9379], ["O", "4f", 0.228, 0.5746, 0.8392]], "relaxed_in": "r²SCAN+U (U = 1.7 eV on Mn)", "starting_structure": "a calculated one from the Open Quantum Materials Database"}, "ground_state": {"method": "r²SCAN+U", "program": "dft", "energy_above_hull_meV_per_atom": 34, "magnetic_order": "antiferromagnetic"}, "notes_on_the_results": {"notes": ["Electrons: 7.38 mₑ along a, 960 normal to the ab plane and 1500 along b, with a harmonic mean of 21.9. Their density-of-states mass, with all bands and valleys, is 12.2 mₑ. At the edge's own wavevector, the next band of its spin lies 0.02 eV higher. Among the states within 0.1 eV of the edge, that vertical distance falls to zero.", "Holes: 3.84 mₑ along b, 80 along a and over 1800 normal to the ab plane, with a harmonic mean of 11.0. Their density-of-states mass, with all bands and valleys, is 13.7 mₑ. At the edge's own wavevector, the next band of its spin lies 0.04 eV lower. Among the states within 0.1 eV of the edge, that vertical distance falls to zero.", "The magnetic cell is twice as large as the crystal's primitive cell. That folds the bands, so the next band can be the same one, brought from another wavevector."], "on_the_method": {"known_error": "We have no test on magnets or on bands as narrow as its electrons' and holes', whose masses depend strongly on the functional and the U, and whose real carriers often hop as small polarons."}}, "run_times": {"this_property": ["r²SCAN+U single point with band energies, 8 runs (48 atoms, 48 k-points, spin-polarised): from 63 s (bands at 2 k-points) to 8.6 min (bands at 160 k-points) on 16 vCPUs (Intel Xeon), summing to 35 min.", "BoltzTraP2, band interpolation and Boltzmann transport (48 atoms, 24 bands, 504 irreducible k-points): 6 s on 4 vCPUs (Intel Xeon).", "Together these used 9.4 vCPU-hours."]}}